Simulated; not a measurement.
{"property": "core-level binding energies and their shifts (XPS)", "surface": "bare RuAl(110)", "species": "NMe3 (trimethylamine), adsorbed whole. Its N is bonded to 1 Ru of the surface.", "structure_from": "r²SCAN+rVV10 in our DFT code relaxed it, after a search with a learned potential. It's the lowest structure found in which the adsorbate stays whole, and its reactions, which may lead lower, weren't searched for. In that functional it lies at -1.26 eV from the clean slab and the free adsorbate.", "series": ["Core levels after adsorption of ammonia and the methylamines on bare RuAl(110), changing the number of methyl groups", "Core levels after adsorption of NMe3 on bare silicides and aluminides, changing the compound"], "slab": "The slab was cut from the bulk crystal, with 4 atomic layers. The lowest 2 are held at the bulk's places. Here its cell has 32 Ru, 32 Al, 3 C, N and 9 H in all, on 1.00 nm², which makes 1.00 of the added species per nm².", "definition": "A binding energy is the energy that takes one electron out of that atom's core shell, with the other electrons relaxed and the nuclei held, as in the main line of an X-ray photoelectron spectrum (XPS). It counts from the Fermi level. For a shift from a gas, the clean face's work function is added. A shift is this line less the other, so that a positive one is a higher binding energy. Its initial-state part is the change in the depth of the shell's Kohn–Sham level without a hole, and its final-state part is the rest, which is negative where the hole is better screened. Satellites, multiplets and vibrations are left out.", "method": "Plane-wave PAW DFT in VASP 6.6.1, in r²SCAN, RPBE and PBEsol, all on that one structure, with a cutoff of 450 eV, real-space projectors, Gaussian smearing of 0.15 eV, a Γ-centred 3×3 mesh, and the Coulomb kernel cut off across the vacuum. The PAW files are Ru, Al_GW, C, N_GW and H. Each energy is the difference of two self-consistent total energies, with and without the hole (ΔSCF). The hole is spherical and has no spin, and the rest of the core is frozen. The runs have no spin. The electron goes to the Fermi level. Our own classical correction, for a charge and its mirror image with the calculated dipole, takes out the repulsion of the hole's periodic images. Charges are Bader's, from critic2, and count the hole's own. They're only a rough guide to a shift, since a hole makes its atom's basin swell, and the border between two atoms of one element moves easily. So a species' gain of Bader electrons overstates what the hole draws from the slab, most of all where its atom is bonded to the surface. A bond here is a distance within about 0.4 Å of the sum of two covalent radii.", "scale": "The calculation gives only differences, so each functional is made to match one measured line of each element, which no shift depends on: N 1s at 405.52 eV in NH3 gas (as given by Jana and Herbert, 2023); C 1s at 290.84 eV in CH4 gas (as given by Wang and Chong, 2025); Ru 3d5/2 at 280 eV from the Fermi level in ruthenium (as given by the X-Ray Data Booklet); Al 2p3/2 at 72.7 eV from the Fermi level in aluminium (as given by Preobrajenski et al., 2021).", "known_errors": "Our lab check was on faces of metals, clean and with atoms or small molecules. r²SCAN missed 19 measured shifts of the substrate's own top atoms by 0.07 eV on average, or 20% of their mean size (RPBE by 0.06 eV and PBEsol by 0.06 eV), and by 0.1 at most, and had the right sign in 15 of the 15 of 0.2 eV or more. It missed 34 binding energies by 0.20 eV on average, or 0.05% (RPBE by 0.26 eV and PBEsol by 0.27 eV), and by 0.7 at most. In a change of those from one species or surface to another it missed by 0.29 eV, or 23% of the changes' mean size. That met our own marks. It had no case like this one, with such a species on this sort of substrate, so these values' errors may be larger. The scale of Ru and Al is set in a metallic crystal, and carries over to other materials less well. On such scales r²SCAN's binding energies of gases were off from measurements by -0.1 to +0.1 eV for Sn, -1.2 to -0.3 eV for Ti, -1.1 to -0.3 eV for Cr, +0.3 to +0.4 eV for Fe and +0.2 to +0.9 eV for Co (at most 0.3%), and no other element was tested. A distance between such a line and another element's has that error too, and shifts between like compounds should be surer. On the molecules by which we chose the PAW files, r²SCAN's shifts differed on average from those of all-electron PySCF, whose whole core relaxes, by 0.04 eV for N (1%; 8 molecules; 0.02 eV in the final-state part alone), 0.05 eV for C (1%; 10 molecules; 0.03 eV in the final-state part alone), 0.34 eV for Ru (5%; 3 molecules; 0.07 eV in the final-state part alone) and 0.15 eV for Al (6%; 6 molecules; 0.09 eV in the final-state part alone). In tests on Al, Cu or Ru, a line moved by 0.02 eV on average and 0.07 at most with the holes twice as far apart, at the same coverage (6 holes, in PBEsol); by 0.01 eV on average and 0.02 at most with a finer k-mesh (6 holes, in PBEsol); by 0.04 eV on average and 0.14 at most with a cutoff of 600 eV and exact projectors (6 holes, in r²SCAN). At the top of a tall species the holes' distance moved one by 0.11 eV. No thicker slab of a metal was tested. No shift of a surface species from a free molecule was checked against measurements, and such a one also has the error of the face's vacuum level. The lines are for this coverage, and include the field of the species in the other cells. In three PBEsol tests outside metals, a quarter of the coverage moved a line by 0.14 to 0.37 eV, or 14 to 27% of the species' change to the vacuum level. A line also depends on its structure: bonds 0.02 Å shorter moved one molecule's Hf 4f by 0.22 eV.", "substrate": {"about": "Its own lines are of a hole in a supercell of 128 atoms of the bulk crystal, at the slab's calculated lattice. The scales' crystals have lattices of their own, so even a pure metal's line can differ a little from the one that sets its scale.", "binding_energy_eV": {"Ru 3d5/2": {"r²SCAN": 278.67, "RPBE": 278.71, "PBEsol": 278.68}, "Al 2p3/2": {"r²SCAN": 71.62, "RPBE": 71.71, "PBEsol": 71.67}}, "clean_face's_work_function_eV": {"r²SCAN": 4.75, "RPBE": 4.58, "PBEsol": 4.8}, "work_function_with_the_species_in_r²SCAN_eV": 3.76}, "lines": [{"line": "N 1s", "atom": "N1", "which_is": "N in NMe3, bonded to 3 C, and to Ru of the surface", "atoms_like_it_with_itself": 1, "bond_lengths_ang": {"C": [1.48, 1.48, 1.48], "surface Ru": [2.34]}, "height_over_the_clean_face's_outermost_heavy_atom_ang": 2.5, "binding_energy_eV": {"r²SCAN": 400.14, "RPBE": 400.19, "PBEsol": 400.29}, "shifts": [{"from": "free NMe3's N bonded to 3 C", "eV": {"r²SCAN": 0.13, "RPBE": 0.03, "PBEsol": 0.17}, "initial-state_part_in_r²SCAN_eV": 2.69, "final-state_part_in_r²SCAN_eV": -2.56}], "in_r²SCAN": {"bader_charge_without_and_with_the_hole_e": [-1.07, -1.12], "species'_gain_of_bader_electrons_with_the_hole": 0.35, "correction_for_the_hole's_images_already_included_eV": -0.08}}, {"line": "C 1s", "atom": "C2", "which_is": "C in NMe3, bonded to 3 H and N", "atoms_like_it_with_itself": 3, "bond_lengths_ang": {"H": [1.09, 1.09, 1.1], "N": [1.48]}, "height_over_the_clean_face's_outermost_heavy_atom_ang": 3.1, "binding_energy_eV": {"r²SCAN": 285.75, "RPBE": 285.74, "PBEsol": 285.68}, "shifts": [{"from": "free NMe3's C bonded to 3 H and N", "eV": {"r²SCAN": -0.78, "RPBE": -0.9, "PBEsol": -0.8}, "initial-state_part_in_r²SCAN_eV": 1.41, "final-state_part_in_r²SCAN_eV": -2.19}], "in_r²SCAN": {"bader_charge_without_and_with_the_hole_e": [0.26, -0.81], "species'_gain_of_bader_electrons_with_the_hole": 0.34, "correction_for_the_hole's_images_already_included_eV": -0.09}}, {"line": "Ru 3d5/2", "atom": "Ru3", "which_is": "surface Ru bonded to 6 Al and 4 Ru, and to N of the species", "atoms_like_it_with_itself": 1, "bond_lengths_ang": {"Al": [2.58, 2.58, 2.59, 2.59, 2.69, 2.7], "Ru": [3.0, 3.01, 3.11, 3.11], "species N": [2.34]}, "height_over_the_clean_face's_outermost_heavy_atom_ang": 0.2, "binding_energy_eV": {"r²SCAN": 278.86, "RPBE": 278.87, "PBEsol": 278.87}, "shifts": [{"from": "the substrate's own line", "eV": {"r²SCAN": 0.19, "RPBE": 0.16, "PBEsol": 0.19}, "initial-state_part_in_r²SCAN_eV": 0.32, "final-state_part_in_r²SCAN_eV": -0.13}], "in_r²SCAN": {"bader_charge_without_and_with_the_hole_e": [-1.46, -1.33], "correction_for_the_hole's_images_already_included_eV": 0.0}}], "agreement_of_the_functionals": {"shifts_whose_sign_they_agree_on": 2, "shifts_whose_sign_they_disagree_on": 0, "other_shifts_within_0.1_eV_of_zero_in_one_or_more": 1, "their_mean_span": "0.10 eV, or 26% of the shifts' mean size"}, "clean_face's_top_atoms'_binding_energies_in_r²SCAN_eV": ["Ru bonded to 6 Al and 4 Ru, 0.0 Å deep: 278.53", "Ru bonded to 8 Al and 6 Ru, 2.1 Å deep: 278.81"], "structure": {"about": "In Å, with z along the outward normal. The atoms with lines are numbered, and the rest of the species and the slab's nearest atoms follow.", "cell_ang": [[11.907, 0.0, 0.0], [-5.954, 8.42, 0.0], [0.0, 0.0, 21.0]], "atoms": ["N1 0.00 0.00 0.00", "C2 0.18 1.36 0.55", "Ru3 0.05 -0.04 -2.34", "C -1.29 -0.51 0.52", "C 1.08 -0.84 0.57", "H -2.11 0.07 0.10", "H -1.41 -1.56 0.24", "H -1.30 -0.43 1.62", "H 1.14 1.76 0.24", "H 0.14 1.32 1.65", "H -0.61 2.02 0.19", "H 0.95 -1.87 0.26", "H 1.05 -0.79 1.67", "H 2.04 -0.48 0.21", "Al 1.54 2.05 -2.57", "Al -1.43 -2.15 -2.57", "Al -1.44 2.06 -2.57", "Al 1.53 -2.15 -2.57", "Al -1.41 -0.04 -4.60", "Al 1.51 -0.04 -4.60", "Ru -2.94 -0.04 -2.55", "Ru 3.04 -0.05 -2.55", "Ru 0.05 -2.15 -4.63", "Ru 0.05 2.06 -4.63", "Ru 0.06 4.17 -2.55"]}, "run_times": ["the ground state of a slab in VASP, in PBEsol and then RPBE and then r²SCAN (77 atoms): 1,018 s on 16 vCPUs (AMD EPYC).", "a core hole of a slab in VASP, in PBEsol and then RPBE and then r²SCAN, 3 runs (77 atoms): 784 to 1,300 s each on 16 vCPUs (AMD EPYC)."]}